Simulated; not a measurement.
{"series": "Loss of SH from MMe2(SH) as a radical, in the gas", "what_changes": "the central atom, M", "about": "These values are gathered from the members' own records, and the series may have further members that aren't given here. A pair of members is compared in the methods that have both. The methods disagree on it if two put it in opposite orders, each by more than any stated margin, and it's otherwise too close to tell if one is within that margin. Signs are counted likewise. A percentage is null where the mean size is within the margin. Agreement between methods doesn't show that they're right.", "quantities": [{"quantity": "the reaction's enthalpy at 298 K, in kJ/mol", "methods_and_checks": ["Single points, in Gaussian bases, on PBE0-D3(BJ) structures, with shared vibrational and spin–orbit terms. CCSD(T) is in a triple-zeta basis, with MP2's correction to quadruple zeta. A member may never have been made. The check that follows covers only the members that are marked as within it. On 36 measured main-group bond enthalpies (nearly all to H, halogens or alkyls, and none of them to Ga or In), ωB97M-V is off by a mean of 10 kJ/mol (3.1%), and passes the marks that were set beforehand."], "members": [{"member": "BMe2(SH)", "ωB97M-V": 462.1, "PBE0-D3(BJ)": 450.6, "r²SCAN-D4": 439.9, "ωB97M(2)": 461.9, "CCSD(T)": 454.7}, {"member": "AlMe2(SH)", "ωB97M-V": 418.6, "PBE0-D3(BJ)": 400.1, "r²SCAN-D4": 398.8, "ωB97M(2)": 413.9, "CCSD(T)": 408.7}, {"member": "GaMe2(SH)", "ωB97M-V": 372.4, "PBE0-D3(BJ)": 369.3, "r²SCAN-D4": 366.3, "ωB97M(2)": 377.1, "CCSD(T)": 374.9}, {"member": "InMe2(SH)", "ωB97M-V": 336.2, "PBE0-D3(BJ)": 330.2, "r²SCAN-D4": 325.0, "ωB97M(2)": 337.1, "CCSD(T)": 332.1}, {"member": "PMe2(SH)", "ωB97M-V": 297.1, "PBE0-D3(BJ)": 290.5, "r²SCAN-D4": 281.6, "ωB97M(2)": 296.2, "CCSD(T)": 287.1}, {"member": "AsMe2(SH)", "ωB97M-V": 269.5, "PBE0-D3(BJ)": 271.9, "r²SCAN-D4": 265.1, "ωB97M(2)": 275.2, "CCSD(T)": 266.6}, {"member": "SbMe2(SH)", "ωB97M-V": 269.1, "PBE0-D3(BJ)": 271.3, "r²SCAN-D4": 265.3, "ωB97M(2)": 273.3, "CCSD(T)": 265.9}, {"member": "BiMe2(SH)", "ωB97M-V": 245.2, "PBE0-D3(BJ)": 249.5, "r²SCAN-D4": 244.3, "ωB97M(2)": 248.8, "CCSD(T)": 243.4}], "agreement": {"margin": 4.0, "all methods": {"on_each_member's_sign": {"agree": 8, "disagree": 0}, "on_each_pair's_order": {"agree": 27, "disagree": 0, "too_close_to_tell": 1}}, "PBE0-D3(BJ) against ωB97M-V": {"on_each_member's_sign": {"agree": 8, "disagree": 0}, "on_each_pair's_order": {"agree": 27, "disagree": 0, "too_close_to_tell": 1}, "mean_difference": -4.6, "mean_absolute_difference_as_percent_of_the_mean_size": 2.0, "mean_absolute_difference_in_changes_between_members_as_percent_of_their_mean_size": 9.9}, "r²SCAN-D4 against ωB97M-V": {"on_each_member's_sign": {"agree": 8, "disagree": 0}, "on_each_pair's_order": {"agree": 27, "disagree": 0, "too_close_to_tell": 1}, "mean_difference": -10.5, "mean_absolute_difference_as_percent_of_the_mean_size": 3.1, "mean_absolute_difference_in_changes_between_members_as_percent_of_their_mean_size": 10.2}, "ωB97M(2) against ωB97M-V": {"on_each_member's_sign": {"agree": 8, "disagree": 0}, "on_each_pair's_order": {"agree": 27, "disagree": 0, "too_close_to_tell": 1}, "mean_difference": 1.66, "mean_absolute_difference_as_percent_of_the_mean_size": 0.9, "mean_absolute_difference_in_changes_between_members_as_percent_of_their_mean_size": 4.5}, "CCSD(T) against ωB97M-V": {"on_each_member's_sign": {"agree": 8, "disagree": 0}, "on_each_pair's_order": {"agree": 27, "disagree": 0, "too_close_to_tell": 1}, "mean_difference": -4.6, "mean_absolute_difference_as_percent_of_the_mean_size": 1.6, "mean_absolute_difference_in_changes_between_members_as_percent_of_their_mean_size": 5.4}}}, {"quantity": "the length of the bond that breaks, in Å", "methods_and_checks": ["Relaxed in PBE0-D3(BJ), in the DFT code. On 33 measured gas-phase bond lengths, PBE0-D3(BJ) is off by a mean of 0.009 Å (0.5%), and passes the marks that were set beforehand."], "members": [{"member": "BMe2(SH)", "PBE0-D3(BJ)": 1.796}, {"member": "AlMe2(SH)", "PBE0-D3(BJ)": 2.196}, {"member": "GaMe2(SH)", "PBE0-D3(BJ)": 2.211}, {"member": "InMe2(SH)", "PBE0-D3(BJ)": 2.414}, {"member": "PMe2(SH)", "PBE0-D3(BJ)": 2.125}, {"member": "AsMe2(SH)", "PBE0-D3(BJ)": 2.252}, {"member": "SbMe2(SH)", "PBE0-D3(BJ)": 2.434}, {"member": "BiMe2(SH)", "PBE0-D3(BJ)": 2.528}]}]}